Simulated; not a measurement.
{"formula": "CaMn2As2", "space_group": "P-3m1", "property": "orbital make-up of the electronic states", "method": {"name": "r²SCAN, with Löwdin's projections of the states", "program": "our DFT code", "known_error": "In our tests on 61 crystals, our DFT code and VASP agreed within 0.05 eV on a centre and 1 point on a share nine times in ten, but another choice of orbitals often changes a share by 10 to 60% of itself, and typically moves a centre by 0.1 eV, or by 0.3 for an early metal's d and 0.7 for a metal's p."}, "notes": ["Our DFT code projects the states on free atoms' orbitals, made orthogonal by Löwdin's method, and our own script averages over energy, so counts and shares are approximate.", "A shell's centre is the mean energy of the middle 80% of its filled states, over all its element's atoms, and its marks are the means around their 10% and 90% points. Its count includes its share of the bonds, so a formally empty shell has one too.", "Energies are from the valence-band top, and states are counted down to −12 eV, or −17 for As 4s and As 4p. A shell may have gaps between its marks, so its centre is a mean and needn't be a level. Weight in a distant band can pull a mark far out, and the centre too.", "The shares of the highest filled and the lowest empty state are means over any states that are degenerate with them. Those within 0.3 eV can differ, since a flatter band nearby can outweigh that state.", "The rest of the states lies in shells that aren't named, such as most elements' outer s, or in no orbital, as between the atoms. Most metals' empty p shells aren't projected on, so their neighbours' counts and shares take in part of that weight.", "The empty d shell of Ca is projected on for the shares, and not for the counts.", "The d shell of Ca is wide enough to take in part of the neighbours' states, so its weight in the filled states can be too high.", "The remaining notes are on the crystal's structure and ground state.", "A non-collinear magnetic order, of which none was calculated, may be lower.", "r²SCAN can choose the wrong magnetic order, or give one to a crystal that really has none."], "caution": "The crystal's structure or ground state is in some doubt; see the notes after the results.", "values": {"filled_shells": {"Mn 3d": {"electrons_per_atom": 5.5, "centre_eV": -3.61, "lower_mark_eV": -4.8, "upper_mark_eV": -1.7}, "As 4s": {"electrons_per_atom": 1.7, "centre_eV": -11.28, "lower_mark_eV": -11.8, "upper_mark_eV": -8.7}, "As 4p": {"electrons_per_atom": 4.6, "centre_eV": -3.12, "lower_mark_eV": -5.0, "upper_mark_eV": -1.3}}, "shares_within_0.3_eV_of_the_valence_band_top_percent": {"As 4p": 54, "Mn 3d": 35, "Ca 3d": 8, "the rest": 4}, "shares_within_0.3_eV_of_the_conduction_band_bottom_percent": {"Mn 3d": 59, "Ca 3d": 24, "As 4p": 2, "the rest": 15}, "shares_of_the_highest_filled_state_percent": {"As 4p": 56, "Mn 3d": 37, "Ca 3d": 5, "the rest": 2}, "shares_of_the_lowest_empty_state_percent": {"Mn 3d": 53, "Ca 3d": 30, "As 4p": 1, "the rest": 16}}, "structure": {"cell": {"a": 4.225, "c": 6.968}, "sites": [["Ca", "1a", 0, 0, 0], ["Mn", "2d", "1/3", "2/3", 0.3797], ["As", "2d", "1/3", "2/3", 0.7414]], "relaxed_in": "r²SCAN", "starting_structure": "a calculated one from the Materials Project"}, "ground_state": {"method": "r²SCAN", "program": "our DFT code", "energy_above_hull_meV_per_atom": 0, "magnetic_order": "antiferromagnetic"}, "notes_on_the_results": {"notes": ["The remaining notes are on the crystal's structure and ground state.", "Learned potentials relaxed some other structures of this formula and put them higher, and DFT didn't calculate them, so one may still be lower.", "In rougher runs, whose k-points may differ, another magnetic order has nearly the lowest one's energy, and a gap in r²SCAN that is about 0.6 eV wider.", "Without a U, the gap in r²SCAN of a compound with moments on an open d shell can be several times too narrow."]}, "run_times": {"this_property": ["Our DFT code, r²SCAN single point with density of states, 2 runs (5 atoms, 320 k-points, 1,800-point k-mesh for the density of states, spin-polarised): 17 to 21 s each on 16 vCPUs (AMD EPYC).", "Of these, the runs added for the analysis of the shells (methods run: r²SCAN) used 4.5 vCPU-minutes.", "Of these, the runs added for the analysis of the band edges (methods run: r²SCAN) used 5.6 vCPU-minutes.", "A calculation may also rest on runs that weren't added for it."]}}